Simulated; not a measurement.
{"formula": "UOs2", "space_group": "P6_3/mmc", "property": "plasma frequency and Fermi velocity", "method": {"name": "r²SCAN", "program": "The DFT code and BoltzTraP2 26.3.1", "known_error": "In our tests on 28 metals, its plasma frequencies missed the measured ones by 13% in the median and were mostly too high, most of all in the magnets Fe and FeSn, at 1.7 and 2.6 times the measured."}, "notes": ["BoltzTraP2 interpolated the bands from 512 irreducible k-points. The sums over the Fermi surface are at 300 K, without spin–orbit coupling. The plasma frequency is Drude's, unscreened. All electrons are taken to have one mean free path λ, which isn't calculated. Correlations that make electrons heavier are left out.", "In reality an actinide's 5f bands are much changed by spin–orbit coupling and by correlation, which are left out, so these figures are only a rough guide wherever those bands reach the Fermi level.", "These are the figures of the magnetic order that is given, and can change much with that order.", "The remaining notes are on the crystal's structure and ground state.", "A partly filled 5f shell has several states in r²SCAN, and a calculation can end in one that is up to 0.1 eV per atom above the lowest, with another gap and another ranking of the magnetic orders. In our tests, r²SCAN's volumes for metals with moments on uranium ran from 4% too small to 7% too large.", "DFT can miss strong correlation in the 5f bands of uranium, so the real states at the Fermi level may be quite different.", "r²SCAN can give a metal moments that are too large, or that the real one lacks, and can choose the wrong order."], "caution": "The crystal's structure or ground state is in some doubt; see the notes after the results.", "structure": {"cell": {"a": 5.333, "c": 8.622}, "sites": [["U", "4f", "1/3", "2/3", 0.0694], ["Os", "2a", 0, 0, 0], ["Os", "6h", 0.83, 0.66, 0.25]], "relaxed_in": "r²SCAN", "starting_structure": "a calculated one from the Materials Project"}, "values": {"plasma_frequency_eV": 2.99, "rms_fermi_velocity_1e5_m_per_s": 2.31, "resistivity_times_mean_free_path_1e-16_ohm_m2": 14.1, "lowest_plasma_frequency_eV": 2.28, "highest_plasma_frequency_eV": 4.06, "resistivity_times_mean_free_path_along_best_axis_1e-16_ohm_m2": 8.32, "resistivity_times_mean_free_path_along_worst_axis_1e-16_ohm_m2": 21.7, "spin_polarisation_of_current_percent": -17}, "ground_state": {"method": "r²SCAN", "program": "dft", "energy_above_hull_meV_per_atom": 27, "magnetic_order": "ferromagnetic"}, "notes_on_the_results": {"notes": ["The plasma frequency is 2.28 eV in the ab plane and 4.06 along c, with a root mean square of 2.99.", "The resistivity times λ is 21.7 × 10⁻¹⁶ Ω m² in the ab plane and 8.32 along c, with a harmonic mean of 14.1.", "The mean plasma frequency is 1.93 eV for the majority spin and 2.29 eV for the minority spin, which add in squares. In these sums the two spins have 0.62 and 0.52 states per eV and atom, with root-mean-square velocities of 2.01 and 2.62 × 10⁵ m/s. With one relaxation time, the current's spin polarisation is 17%, in favour of the minority spin.", "The remaining notes are on the crystal's structure and ground state.", "The ground state's moments on uranium are the spins alone, without the orbital moments that spin–orbit coupling brings. The real moments on uranium, and their order, may be quite different, and in many such metals they vanish."]}, "run_times": {"this_property": ["r²SCAN single point with band energies, 8 runs (12 atoms, 600 k-points, spin-polarised): from 22 s (bands at 100 k-points) to 60 s (bands at 320 k-points) on 16 vCPUs, summing to 5.3 min.", "BoltzTraP2, band interpolation and Boltzmann transport, 4 runs (12 atoms, 29 bands): from 5 s (48 irreducible k-points) to 11 s (512 irreducible k-points) on 4 vCPUs (AMD EPYC), summing to 30 s.", "Together these used 88 vCPU-minutes."]}}